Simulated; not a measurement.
{"formula": "Y12In3Al", "space_group": "P4/mmm", "property": "orbital make-up of the electronic states", "method": {"name": "r²SCAN, with Löwdin's projections of the states", "program": "our DFT code", "known_error": "In our tests on 61 crystals, our DFT code and VASP agreed within 0.05 eV on a centre and 1 point on a share nine times in ten, but another choice of orbitals often changes a share by 10 to 60% of itself, and typically moves a centre by 0.1 eV, or by 0.3 for an early metal's d and 0.7 for a metal's p."}, "notes": ["Our DFT code projects the states on free atoms' orbitals, made orthogonal by Löwdin's method, and our own script averages over energy, so counts and shares are approximate.", "A shell's centre is the mean energy of the middle 80% of its filled states, over all its element's atoms, and its marks are the means around their 10% and 90% points. Its count includes its share of the bonds, so a formally empty shell has one too.", "Energies are from the Fermi level, and states are counted down to −17 eV. A shell may have gaps between its marks, so its centre is a mean and needn't be a level. Weight in a distant band can pull a mark far out, and the centre too.", "Densities of states are of both spins, and are converged to about 5%, except beside narrow peaks and in dips. Those at the Fermi level are averaged over about 0.1 eV, so beside a steep edge they take in its tail.", "The rest of the states lies in shells that aren't named, such as most elements' outer s, or in no orbital, as between the atoms. Most metals' empty p shells aren't projected on, so their neighbours' counts and shares take in part of that weight.", "The d shell of Y is wide enough to take in part of the neighbours' states, so its weight in the filled states and at the Fermi level can be too high.", "These states are calculated without spin–orbit coupling, which would split In 5p.", "The remaining notes are on the crystal's structure and ground state.", "r²SCAN can give a metal moments that are too large, or that the real one lacks, and can choose the wrong order."], "values": {"filled_shells": {"Y 4d": {"electrons_per_atom": 2.1, "centre_eV": -1.2, "lower_mark_eV": -3.5, "upper_mark_eV": -0.2}, "In 5s": {"electrons_per_atom": 1.2, "centre_eV": -5.67, "lower_mark_eV": -6.3, "upper_mark_eV": -4.2}, "In 5p": {"electrons_per_atom": 2.6, "centre_eV": -1.66, "lower_mark_eV": -3.1, "upper_mark_eV": -0.7}, "Al 3p": {"electrons_per_atom": 2.5, "centre_eV": -1.6, "lower_mark_eV": -3.0, "upper_mark_eV": -0.7}}, "states_at_the_fermi_level_per_eV_per_atom": 0.72, "mean_states_per_eV_per_atom_in_ranges_from_the_fermi_level": {"−1.5 to 0 eV": 1.02, "−0.3 to 0 eV": 0.75, "0 to 0.3 eV": 0.8, "0 to 1.5 eV": 1.06}, "shares_at_the_fermi_level_percent": {"Y 4d": 83, "In 5p": 5, "Al 3p": 2, "the rest": 11}, "states_at_the_fermi_level_per_eV_per_atom_of_its_element": {"Y 4d": 0.8, "In 5s": 0.005, "In 5p": 0.18, "Al 3p": 0.19}}, "structure": {"cell": {"a": 4.857, "c": 19.426}, "sites": [["Y", "1a", 0, 0, 0], ["Y", "1b", 0, 0, 0.5], ["Y", "2g", 0, 0, 0.2518], ["Y", "4i", 0, 0.5, 0.1259], ["Y", "4i", 0, 0.5, 0.3782], ["In", "1c", 0.5, 0.5, 0], ["In", "2h", 0.5, 0.5, 0.2515], ["Al", "1d", 0.5, 0.5, 0.5]], "relaxed_in": "r²SCAN", "starting_structure": "a calculated one from the Alexandria database"}, "ground_state": {"method": "r²SCAN", "program": "our DFT code", "energy_above_hull_meV_per_atom": 43, "magnetic_order": "ferromagnetic"}, "notes_on_the_results": {"notes": ["Within 1.5 eV of the Fermi level the density of states, per eV and atom and averaged over about 0.1 eV, is highest (1.95) at −1.10 eV. It stays above half of that from −1.33 to −0.83 eV. Within 1.5 eV of the Fermi level it is lowest (0.52) at −1.45 eV."]}, "run_times": {"this_property": ["Our DFT code, r²SCAN single point with density of states (16 atoms, 147 k-points, 784-point k-mesh for the density of states, spin-polarised): 99 s on 16 vCPUs (AMD EPYC)."]}}